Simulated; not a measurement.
{"material": "amorphous As₁₉Ge₁₁Se₇₀", "nominal_atomic_percent": {"As": 19.0, "Ge": 11.0, "Se": 70.0}, "how_its_cells_were_made": "A learned potential (a NEP) cooled 6 melts of about 100 atoms (starting temperature 1200 K) at 0.7 K/ps, under 0.3 GPa, and another, PET-MAD, annealed them. VASP, in r²SCAN+rVV10 without spin, then relaxed each glass's atoms and volume at 0 K. The melts were cooled under a load, which was chosen to bring six trial glasses near their measured densities. So fast a quench leaves more disorder than a real glass has, and the composition may really crystallise or unmix.", "cell": "Number 4 of 6. One cell's values scatter about the glass's.", "atoms_in_the_cell": {"As": 20, "Ge": 11, "Se": 72}, "structure": {"method": "A learned potential's quench, last relaxed in r²SCAN+rVV10 by our DFT code.", "cubic_cell_side_angstrom": 14.589, "positions_angstrom": {"As": [[12.03, 13.07, 9.17], [8.95, 3.79, 8.94], [6.54, 2.73, 0.21], [12.7, 0.98, 4.02], [3.83, 3.31, 7.82], [2.99, 5.12, 4.05], [12.53, 11.15, 1.49], [1.65, 7.39, 13.11], [3.83, 12.95, 9.76], [0.88, 13.97, 8.48], [11.23, 6.36, 13.4], [0.2, 9.48, 4.13], [7.14, 0.01, 10.27], [11.68, 8.21, 8.09], [1.81, 11.66, 0.93], [3.34, 11.17, 4.95], [10.81, 4.32, 4.24], [8.25, 7.18, 0.78], [11.06, 1.44, 11.02], [8.4, 2.13, 5.77]], "Ge": [[1.29, 2.23, 5.56], [12.81, 2.09, 13.96], [5.26, 12.15, 1.78], [5.89, 9.3, 3.76], [6.57, 11.14, 11.21], [0.86, 6.8, 10.19], [9.72, 10.55, 9.39], [7.42, 0.23, 3.19], [5.17, 7.85, 11.84], [13.97, 13.9, 14.5], [10.07, 13.37, 3.49]], "Se": [[1.8, 3.11, 3.45], [0.65, 9.48, 0.59], [7.97, 10.04, 12.78], [14.56, 6.39, 2.95], [1.35, 9.08, 7.61], [4.53, 9.95, 10.95], [6.38, 5.95, 8.79], [0.49, 1.39, 14.25], [4.34, 2.08, 0.88], [7.75, 3.79, 2.15], [4.66, 5.98, 10.48], [12.0, 2.68, 5.6], [13.03, 6.6, 10.32], [5.01, 9.02, 7.11], [3.5, 4.29, 0.37], [11.73, 14.55, 13.99], [6.9, 8.12, 8.29], [6.51, 7.02, 3.79], [2.63, 12.46, 7.71], [4.17, 13.07, 3.63], [14.16, 11.99, 8.92], [11.79, 13.6, 5.09], [6.47, 14.13, 1.1], [5.45, 14.28, 8.56], [3.2, 1.34, 6.63], [8.74, 7.38, 3.14], [6.97, 10.5, 2.03], [6.36, 10.42, 5.8], [0.01, 3.46, 7.14], [13.95, 9.04, 6.39], [7.56, 11.47, 9.08], [6.15, 13.31, 12.1], [10.93, 2.36, 8.82], [5.63, 4.8, 14.01], [10.42, 8.14, 0.23], [8.91, 4.85, 0.37], [12.36, 3.26, 11.95], [3.53, 9.32, 3.41], [1.7, 3.73, 8.81], [6.37, 1.98, 4.39], [11.84, 5.85, 7.52], [12.49, 10.09, 3.62], [1.14, 6.34, 5.0], [7.54, 7.81, 12.15], [0.16, 0.24, 5.05], [12.16, 3.51, 1.17], [1.71, 5.32, 11.82], [12.82, 7.84, 12.34], [10.53, 11.06, 7.16], [10.34, 8.92, 6.19], [11.06, 11.72, 10.94], [9.82, 8.2, 9.7], [3.98, 7.57, 13.88], [1.79, 6.77, 8.01], [9.63, 0.94, 2.54], [8.24, 3.33, 11.26], [10.2, 11.72, 1.78], [1.43, 8.87, 11.16], [0.62, 12.16, 13.44], [11.91, 6.25, 5.18], [3.98, 11.42, 14.5], [6.24, 2.13, 11.09], [2.13, 14.46, 10.52], [7.25, 2.39, 7.9], [8.02, 13.08, 4.67], [4.32, 4.89, 6.04], [13.06, 5.41, 0.12], [1.51, 7.42, 1.54], [1.01, 11.68, 4.61], [13.06, 0.19, 10.49], [13.81, 13.13, 2.14], [8.85, 4.48, 5.62]]}}, "density": {"method": "The volume that VASP's r²SCAN+rVV10 gave after the learned potential's quench.", "known_error": "It was about 4% under the measured density in 32 chalcogenide glasses and films.", "g_per_cm3": 4.27}, "thermal_conductivity": {"method": "Calculated by the harmonic theory of Allen and Feldman, in r²SCAN+rVV10 without spin, by our plane-wave PAW DFT code. That relaxed the cell's atoms again at its volume, to 0.003 eV/Å, and found its force constants by perturbation theory, at 300 eV and Γ. They were interpolated to 4×4×4 wavevectors, with the long-ranged forces of the Born charges. A mode's diffusivity sums its couplings to the others by the heat flux, and we gave that sum's delta function a Gaussian's standard deviation of 0.37 meV, which is four spacings of the lower half of the modes. The modes have Bose–Einstein statistics, and the structure is frozen at every temperature. Anharmonicity, the long free paths of sound waves, any electrons' heat and a film's interfaces are left out.", "known_error": "It usually reads low, and it failed its check on changes. For about 35 chalcogenide glasses and films at room temperature, it gave a median of about 0.75 of the measured value, and 0.6 to 1.15 for eight in ten. Most bulk selenides read about 0.7, as did Ge₂Sb₂Te₅, the best-measured film, while one laboratory's films and two Te-rich glasses mostly read high. It followed the changes among bulk Ge–Ga–Se glasses, but among like tellurides it did worse than assuming none. Other temperatures are unchecked, and many such glasses soften or crystallise below 600 K.", "at_300_k_w_per_m_k": 0.147, "along_x_y_and_z_at_300_k_w_per_m_k": [0.169, 0.143, 0.128], "by_temperature_w_per_m_k": {"100 K": 0.131, "150 K": 0.14, "200 K": 0.144, "250 K": 0.145, "300 K": 0.147, "400 K": 0.148, "500 K": 0.148, "600 K": 0.149}}, "dielectric_response": {"method": "Perturbation theory in r²SCAN+rVV10 by our DFT code, on one shifted k-point, with the ions' part from the harmonic modes at Γ. One soft mode can dominate that part in a cell.", "known_error": "These weren't checked against measurements, and defect levels in a quenched cell's gap can inflate them. In 99 chalcogenide cells the electronic constant was a median 6% above that of a method in VASP, and the static one 9%. In this cell, the program warned that the k-points may be too few for this response.", "electronic_dielectric_constant": 7.3, "static_dielectric_constant": 9.45, "mean_born_charges_e": {"As": 1.82, "Ge": 2.41, "Se": -0.88}}, "run_times": ["r²SCAN+rVV10 relaxation, perturbation theory with a field and Allen–Feldman sums in our DFT code (103 atoms): 1,273 s on 16 vCPUs (AMD EPYC)."]}